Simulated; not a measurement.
{"series": "Ti(CH3)Cl3* → Ti(CH3)Cl2* + Cl* on γ-TiAl(110)", "what_changes": "the layer that covers the face", "about": "These values are gathered from the members' own records, and the series may have further members that aren't given here. A pair of members is compared in the methods that have both. The methods disagree on it if two put it in opposite orders, each by more than any stated margin, and it's otherwise too close to tell if one is within that margin. Signs are counted likewise. A percentage is null where the mean size is within the margin. Agreement between methods doesn't show that they're right.", "quantities": [{"quantity": "the top above the free molecule, in eV", "methods_and_checks": ["Plane-wave PAW DFT. rev-vdW-DF2 made the structures and vibrations, from starts that learned potentials proposed, and r²SCAN+rVV10, optB88-vdW and RPBE are single points on those structures. optB88-vdW is close kin to rev-vdW-DF2, so their agreement shows little. RPBE has no dispersion, so it binds large fragments too weakly, to the slab and to each other. A star marks what is adsorbed. Energies are electronic, with no zero-point energy unless they say so. PET-MAD ran with D3 dispersion. A covered cell keeps its whole layer, and no barrier to getting through that is counted. Against 15 barriers of small molecules on Ru, Rh, Ir and NiAl, derived from measurements (three are those of functionals that match molecular beams, one of them RPBE), the mean absolute error was 0.41 eV (46% of the mean size) in rev-vdW-DF2, 0.50 (55%) in r²SCAN+rVV10, 0.35 (39%) in optB88-vdW and 0.16 (18%) in RPBE. On average rev-vdW-DF2 put the 7 from the gas 0.56 eV (77%) too low, the 5 splittings on the surface 0.29 eV (31%) too low and the 3 recombinations 0.28 eV (22%) too high. In rev-vdW-DF2, 29 differences between them of over 0.2 eV (0.87 on average) were 58% off, and 86% had the right sign. So rev-vdW-DF2 missed our pass mark (0.2 eV and 25%, with differences under 50% off and 85% right in sign). RPBE met it. Trends between faces are barely tested. No measured case had a halogen, a precursor or a large ligand, or was on Mo or a silicide. That check is of clean faces. Among spectators only two values were checked, water's binding among O on Ru and CO's barrier to burning among O on Rh (with 0.44 of a layer, against the measured 0.5), and the mean absolute error was 0.18 eV (20% of the mean size) in rev-vdW-DF2, 0.33 (37%) in r²SCAN+rVV10, 0.18 (21%) in optB88-vdW and 0.27 (30%) in RPBE. These are too few for a pass."], "members": [{"member": "none", "rev-vdW-DF2": -1.81, "r²SCAN+rVV10": -1.89, "optB88-vdW": -1.84, "RPBE": -0.71}, {"member": "CH3CH(CH2)CH3*, 5 in the cell, or 3.7 a nm² (CH3CH(CH2)CH3 is isobutyl, C4H9)", "note": "On the lowest proposed path DFT found no saddle, and its start relaxed straight to the products. Its own record lists doubts. ", "r²SCAN+rVV10": -0.56, "optB88-vdW": -0.73, "RPBE": 1.85}, {"member": "C2H5*, 9 in the cell, or 6.6 a nm²", "note": "On the lowest proposed path DFT found no saddle, and its start relaxed straight to the products. Its own record lists doubts. ", "rev-vdW-DF2": 1.18, "r²SCAN+rVV10": 1.05, "optB88-vdW": 1.18, "RPBE": 3.84}, {"member": "Cl*, 12 in the cell, or 8.8 a nm²", "note": "On the lowest proposed path DFT couldn't converge this step's saddle, so the barrier is only an estimate, which may be too high or too low. Its own record lists doubts. ", "optB88-vdW": 2.42, "RPBE": 4.93}, {"member": "H*, 12 in the cell, or 8.8 a nm²", "note": "Its own record lists doubts.", "rev-vdW-DF2": -1.86, "r²SCAN+rVV10": -1.87, "optB88-vdW": -2.09, "RPBE": -0.99}, {"member": "Al*, 24 in the cell, or 17.5 a nm²", "note": "The reactants are still whole on both sides of this saddle, so it only changes how they're bound. Its own record lists doubts.", "rev-vdW-DF2": -0.35, "r²SCAN+rVV10": -0.29, "optB88-vdW": -0.45, "RPBE": 0.38}, {"member": "Ti*, 26 in the cell, or 19.0 a nm²", "note": "Its own record lists doubts. ", "r²SCAN+rVV10": -7.38, "optB88-vdW": -6.81, "RPBE": -5.11}]}]}